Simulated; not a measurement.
{"formula": "ZnAlON", "space_group": "Pmc2_1", "property": "point defect", "of": {"defect": "N vacancy"}, "method": {"name": "HSE06 supercell at one k-point, with the atoms held where r²SCAN left them after a search in PBEsol, and corrected for its size", "program": "VASP 6.6.1, with our DFT code for the band gap and the permittivities, and pydefect 0.10.1 for the correction", "known_error": "Seven anion vacancies' levels were 0.5 eV from measured ones on average."}, "notes": ["Charges from +3 to −1 were calculated, in a supercell of 64 atoms whose images lie 9.8 Å apart. There, at one mean-value k-point, away from Γ, VASP relaxed 13 defect structures with PBEsol, and then, with r²SCAN, the best at each charge that the defect held. A relaxation stops, often at its first step in the second functional, once it is predicted to gain under 4 meV more in the first or 8 meV in the second, and that gain is counted. One that runs out of steps may have up to 50 meV left. The size correction (after Kumagai and Oba) uses a static permittivity of 8.4 to 10.0 by axis.", "The remaining notes are on the crystal's structure and ground state.", "The gap of an oxide of Zn, Cd, In or tetravalent Sn in r²SCAN is often half the real one."], "caution": "Some of these results are doubtful; see the notes after them.", "values": {"host_band_gap_eV": 3.44, "stable_charges": [3, 1, 0], "further_charges_may_be_stable": true, "transition_levels": [{"charges": "+3/+1", "above_valence_band_eV": 0.56, "below_conduction_band_eV": 2.88}, {"charges": "+1/0", "above_valence_band_eV": 3.36, "below_conduction_band_eV": 0.09}]}, "structure": {"cell": {"a": 3.146, "b": 5.514, "c": 5.084}, "sites": [["Zn", "2a", 0, 0.1504, 0], ["Al", "2b", 0.5, 0.3352, 0.4872], ["O", "2b", 0.5, 0.3609, 0.8456], ["N", "2a", 0, 0.1899, 0.3849]], "relaxed_in": "r²SCAN", "starting_structure": "a calculated one from the Open Quantum Materials Database"}, "ground_state": {"method": "r²SCAN", "program": "our DFT code", "energy_above_hull_meV_per_atom": 0, "magnetic_order": "none"}, "notes_on_the_results": {"notes": ["VASP then ran HSE06 on five of the defect's structures and on the perfect cell, with the atoms held. Those are the states that were stable in r²SCAN or might become so, and the hybrid hasn't tested any other charge. The valence-band top is the perfect cell's highest level, moved by r²SCAN's step from its k-point to the true top, and the gap of 3.4 eV is HSE06's by our DFT code.", "As the Fermi level rises through the gap, the defect's charge goes from +3 to +1, then 0. (+3/+1) lies 0.56 eV above the valence-band top and 2.88 eV below the conduction-band bottom. It takes more than one electron at once (negative U), and there the charge +2 lies 0.14 eV higher. (+1/0) lies 3.36 eV above the valence-band top and 0.09 eV below the conduction-band bottom. No negative state was found to be stable in the gap (though the crossing (0/−1) lies only 0.13 eV inside the conduction band).", "Counting from the valence-band top, the study from r²SCAN's energies, in the same gap, has (+3/+1) at 0.60 eV; (+1/0) at 3.34 eV.", "At a charge of +3, its 2 nearest Al (at first 1.84 Å away) move about 0.5 Å outwards, and its 2 nearest Zn (at first 1.97 Å away) move about 0.45 Å outwards. At a charge of +1, its 2 nearest Al (at first 1.84 Å away) move about 0.05 Å outwards, and its 2 nearest Zn (at first 1.97 Å away) move about 0.15 Å inwards. At a charge of 0, with one unpaired electron and 53% of the atoms' spin on two Zn, one Al and one N, its 2 nearest Al (at first 1.84 Å away) move by under 0.05 Å on average, and its 2 nearest Zn (at first 1.97 Å away) move about 0.2 Å inwards.", "The study in r²SCAN has these doubts, which the hybrid hasn't tested. With the Fermi level at the valence-band top, O on N's site and a distant vacancy of O together cost 1.8 eV less, so there this vacancy may turn into such a pair.", "HSE06 often makes so wide a gap too narrow, by a few tenths of an eV or, in the widest, by over 2 eV, so levels may lie further from one edge or both than is given, and one just inside the true gap may be missed."]}, "run_times": {"this_property": ["Our DFT code, r²SCAN single point (8 atoms, 108 k-points): 6 s on 4 vCPUs (AMD EPYC).", "Our DFT code, HSE06 single point with band energies (8 atoms, 108 k-points, bands at 4 k-points): 34 s on 16 vCPUs (AMD EPYC).", "Our DFT code, r²SCAN single point with band energies (8 atoms, 250 k-points, bands at 4 k-points): 9 s on 4 vCPUs (AMD EPYC).", "Our DFT code, r²SCAN DFPT Γ-point phonons, permittivity and Born charges with their ground state (8 atoms, 168 k-points, further k-points of its own for the field's response): 18 s on 16 vCPUs (AMD EPYC).", "pydefect, finite-size charge corrections, 18 runs: 2 to 3 s each on 4 vCPUs (AMD EPYC), summing to 43 s.", "Its runs, timed or not, include those on the perfect crystal, and the semilocal search for the defect's structures."]}}